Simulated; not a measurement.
{"formula": "SrLaAgSeS2", "space_group": "Cmcm", "property": "band gap", "method": {"name": "HSE06, without phonons or spin–orbit coupling, but for the values that name the coupling", "program": "dft", "known_error": "In our tests on 80 compounds of Cu or Ag, HSE06 missed the measured gap by 0.35 eV on average, and was usually too narrow."}, "notes": ["Coordinates of k are in the reciprocal axes of the conventional cell."], "values": {"band_gap_eV": 2.61, "gap_type": "indirect", "valence_top_at": "Γ", "conduction_bottom_at": "zone-boundary point k = (0, 1, 0)", "least_direct_gap_eV": 2.75, "least_direct_gap_at": "zone-boundary point k = (0, 1, 0)", "band_gap_with_spin_orbit_eV": 2.57}, "structure": {"cell": {"a": 4.162, "b": 13.539, "c": 11.029}, "sites": [["Ag", "4c", 0, 0.4778, 0.25], ["Sr", "4c", 0, 0.7649, 0.25], ["La", "4a", 0, 0, 0], ["Se", "4c", 0, 0.0979, 0.25], ["S", "8f", 0, 0.3621, 0.0721]], "relaxed_in": "r²SCAN+rVV10", "starting_structure": "a calculated one from the Open Quantum Materials Database"}, "ground_state": {"method": "r²SCAN+rVV10", "program": "dft", "energy_above_hull_meV_per_atom": 67, "band_gap_eV": 2.15, "magnetic_order": "none"}, "notes_on_the_results": {"notes": ["The gap with spin–orbit coupling is HSE06's, less the 0.04 eV that the coupling takes from the gap in r²SCAN on this structure."]}, "run_times": {"this_property": ["HSE06 single point with band energies (12 atoms, 48 k-points, bands at 1 k-point): 43 s on 16 vCPUs (AMD EPYC).", "r²SCAN single point, 2 runs (12 atoms): 13 s (40 k-points) and 24 s (144 k-points) on 4 vCPUs (AMD EPYC).", "r²SCAN single point with band energies, 2 runs (12 atoms, 40 k-points): 13 s (bands at 8 k-points) and 32 s (bands at 52 k-points) on 4 vCPUs (AMD EPYC).", "r²SCAN+SOC single point with band energies (12 atoms, 40 k-points, with a search for the band edges over many further k-points): 33 s on 16 vCPUs (AMD EPYC).", "Together these used 26 vCPU-minutes.", "Of these, the runs added for a study of the band edges with spin–orbit coupling (methods run: r²SCAN, r²SCAN+SOC) used 14 vCPU-minutes.", "A calculation may also rest on runs that weren't added for it."]}}